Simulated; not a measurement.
{"series": "MoCl5* + H* → MoCl4* + HCl*, on the clean faces of conductors", "what_changes": "the face", "about": "These values are gathered from the members' own records, and the series may have further members that aren't given here. A pair of members is compared in the methods that have both. The methods disagree on it if two put it in opposite orders, each by more than any stated margin, and it's otherwise too close to tell if one is within that margin. Signs are counted likewise. A percentage is null where the mean size is within the margin. Agreement between methods doesn't show that they're right.", "quantities": [{"quantity": "the reaction's energy, in eV", "methods_and_checks": ["Plane-wave PAW DFT. rev-vdW-DF2 made the structures and vibrations, from starts that learned potentials proposed, and r²SCAN+rVV10, optB88-vdW and RPBE are single points on those structures. optB88-vdW is close kin to rev-vdW-DF2, so their agreement shows little, and RPBE has no dispersion, so it binds large fragments too weakly. A star marks what is adsorbed. Each fragment is alone in its cell on a clean face, where a film that grows is crowded and rough. Energies are electronic, with no zero-point energy unless they say so. Against 9 binding energies of H, O and small molecules on Ru, Rh and Ir, derived from measurements, the mean absolute error was 0.33 eV (29% of the mean size) in rev-vdW-DF2, 0.49 (43%) in r²SCAN+rVV10, 0.33 (29%) in optB88-vdW and 0.29 (25%) in RPBE. In rev-vdW-DF2, all of them were too strong. RPBE's error is mostly that of NH₃ and two alkanes, which it binds too weakly or not at all. In rev-vdW-DF2, 7 differences between them of over 0.2 eV (0.61 on average) were 25% off, and 100% had the right sign. So rev-vdW-DF2 missed our pass mark (0.2 eV and 25%, with differences under 50% off and 85% right in sign). Trends between faces are barely tested. No measured case had a halogen, a precursor or a large ligand, or was on Mo or a compound. In all 26 whole reactions that were checked against tabulated enthalpies (of metal halides, carbonyls and RuO₄), all four methods put the way from the gaseous precursor to the film too far uphill, by a mean 1.6 to 1.9 eV a molecule (47% to 57% of the mean size). Their spread doesn't show this error, and how it's shared among the steps is unknown."], "members": [{"member": "Mo(110)", "rev-vdW-DF2": 1.13, "r²SCAN+rVV10": 1.36, "optB88-vdW": 1.05, "RPBE": 0.93}, {"member": "Mo(321)", "rev-vdW-DF2": 1.61, "r²SCAN+rVV10": 1.73, "optB88-vdW": 1.57, "RPBE": 1.49}, {"member": "Mo₃Si(110)", "rev-vdW-DF2": 0.44, "r²SCAN+rVV10": 0.68, "optB88-vdW": 0.38, "RPBE": 0.42}, {"member": "Mo₅Si₃(110)", "note": "MoCl4* is 0.79 eV higher in rev-vdW-DF2 in the lowest pose found with no bond past the usual limit.", "rev-vdW-DF2": 0.78, "r²SCAN+rVV10": 0.9, "optB88-vdW": 0.75, "RPBE": 0.42}, {"member": "hexagonal MoSi₂(10-11)", "note": "MoCl5* moves an atom of the slab by 0.99 Å, so it doesn't simply lie on the face as that was cut. MoCl4* moves an atom of the slab by 0.96 Å, so it doesn't simply lie on the face as that was cut.", "rev-vdW-DF2": 0.91, "r²SCAN+rVV10": 1.25, "optB88-vdW": 0.93, "RPBE": 0.49}, {"member": "tetragonal MoSi₂(110)", "rev-vdW-DF2": 0.64, "r²SCAN+rVV10": 0.59, "optB88-vdW": 0.68, "RPBE": 0.58}, {"member": "tetragonal MoSi₂(112)", "rev-vdW-DF2": 1.25, "r²SCAN+rVV10": 1.31, "optB88-vdW": 1.21, "RPBE": 1.03}, {"member": "β-Mo₂N(001)", "note": "MoCl5* has a moment in r²SCAN+rVV10 that differs from rev-vdW-DF2's by over 2 μB, so that energy may include the slab's own magnetism. MoCl4* has a moment in r²SCAN+rVV10 that differs from rev-vdW-DF2's by over 2 μB, so that energy may include the slab's own magnetism.", "rev-vdW-DF2": 1.1, "r²SCAN+rVV10": 1.0, "optB88-vdW": 0.89, "RPBE": 1.04}]}, {"quantity": "the barrier, as the rise from the reactants to the highest of them, the top and the products, in eV"}]}